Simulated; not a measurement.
{"formula": "KBaB5O9", "space_group": "P2_1/c", "property": "relaxed structure and ground state", "method": {"name": "PBE", "program": "VASP 6.6.1", "in_general": "The crystal is relaxed with density functional theory in VASP, a plane-wave PAW code, using PBE, a GGA functional, with spin. DFT starts from a learned potential's guess (PET-MAD or PET-OMat) where that lies near the starting structure, and from the starting structure too where the guess goes far. A few collinear magnetic orders are tried wherever a moment survives, and the relaxation keeps the starting symmetry unless such an order lowers it. All this is at 0 K, for perfectly ordered crystals, without zero-point energy, spin–orbit coupling, a Hubbard U or long-range dispersion forces. VASP gives the energies, forces and stresses, and our own optimiser moves the atoms and the cell, with the stress corrected for the finite cutoff."}, "structure": {"cell": {"a": 6.746, "b": 14.705, "c": 8.652, "beta": 104.51}, "sites": [["K", "4e", 0.0316, 0.0851, 0.333], ["Ba", "4e", 0.4106, 0.732, 0.4532], ["B", "4e", 0.0448, 0.1565, 0.8544], ["B", "4e", 0.0839, 0.2413, 0.611], ["B", "4e", 0.2961, 0.5634, 0.726], ["B", "4e", 0.3314, 0.1155, 0.7287], ["B", "4e", 0.4245, 0.5478, 0.1864], ["O", "4e", 0.0057, 0.1903, 0.0058], ["O", "4e", 0.0168, 0.7301, 0.7696], ["O", "4e", 0.0912, 0.5768, 0.6959], ["O", "4e", 0.2452, 0.1859, 0.5998], ["O", "4e", 0.2588, 0.1332, 0.8699], ["O", "4e", 0.2853, 0.0245, 0.6601], ["O", "4e", 0.3683, 0.6353, 0.1667], ["O", "4e", 0.3652, 0.0249, 0.2608], ["O", "4e", 0.4377, 0.6325, 0.728]], "relaxed_in": "PBE", "starting_structure": "a measured one from the Crystallography Open Database", "before_relaxation": {"space_group": "P2_1/c", "cell": {"a": 6.668, "b": 14.511, "c": 8.419, "beta": 105.09}, "sites": [["K", "4e", 0.0321, 0.0855, 0.3367], ["Ba", "4e", 0.4094, 0.7298, 0.4426], ["B", "4e", 0.044, 0.1542, 0.8642], ["B", "4e", 0.084, 0.2439, 0.6209], ["B", "4e", 0.295, 0.5611, 0.7278], ["B", "4e", 0.335, 0.1143, 0.7321], ["B", "4e", 0.42, 0.5474, 0.1748], ["O", "4e", 0.0111, 0.1848, 0.0195], ["O", "4e", 0.0153, 0.7304, 0.7581], ["O", "4e", 0.0897, 0.5746, 0.6933], ["O", "4e", 0.2464, 0.1877, 0.6057], ["O", "4e", 0.2609, 0.1304, 0.878], ["O", "4e", 0.2828, 0.0259, 0.6571], ["O", "4e", 0.362, 0.6354, 0.1487], ["O", "4e", 0.3672, 0.0254, 0.271], ["O", "4e", 0.4356, 0.6317, 0.7207]]}}, "values": {"volume_Å3_per_atom": 12.98, "density_g_per_cm3": 2.99, "formation_energy_eV_per_atom": -2.554, "band_gap_eV": 5.01, "least_direct_gap_eV": 5.04, "magnetic_order": "none"}, "measured": ["Measured at an unlisted temperature: a = 6.668 Å, b = 14.511 Å, c = 8.419 Å and β = 105.09° (Mutailipu et al., Inorganic Chemistry, 2016; COD 4348978). The relaxed volume is 5.6% larger. In the measured cell, the relaxed fractional coordinates put every atom within 0.15 Å of its measured place."], "notes_on_the_results": {"notes": ["Relaxed KBaB₅O₉: space group P2_1/c, 64 atoms in the primitive cell, 12.98 Å³ per atom, 2.99 g/cm³", "Neighbours: K has 8 O at 2.64 to 3.19 Å [1 more O at 3.65 Å]. Ba has 8 O at 2.75 to 2.98 Å [distorted BaO₈ hexagonal bipyramid]. B1 and B4 have 4 O at 1.45 to 1.53 Å. B2, B3 and B5 have 3 O at 1.34 to 1.42 Å. O1 and O2 have 2 B at 1.37 to 1.51 Å (121 to 135° apart), 1 Ba at 2.79 to 2.98 Å and 1 K at 2.85 to 3.19 Å. O3 and O8 have 2 B at 1.35 to 1.49 Å (123 to 134° apart) and 1 K at 2.64 to 2.73 Å. O4 has 2 B at 1.38 and 1.53 Å (121° apart), 1 Ba at 2.76 Å and 1 K at 2.82 Å. O5 has 2 B at 1.45 and 1.46 Å (120° apart) and 1 Ba at 2.78 Å. O6 has 2 B at 1.40 and 1.46 Å (124° apart) and 2 K at 2.69 and 3.05 Å. O7 has 1 B at 1.34 Å, 2 Ba at 2.75 and 2.81 Å and 1 K at 2.80 Å. O9 has 2 B at 1.39 and 1.53 Å (122° apart) and 2 Ba at 2.76 and 2.82 Å. The shortest K–B distance is 3.09 Å, Ba–B 3.27 Å, K–K 3.93 Å and K–Ba 4.00 Å.", "Formation energy: −2.554 eV per atom, from bcc K (space group Im-3m), bcc Ba (space group Im-3m), α-rhombohedral B (space group R-3m) and O₂ molecules.", "Magnetism: no moments survive from a start with parallel spins.", "Band gap (PBE): 5.01 eV, indirect, from a point near k = (0.27, 0, 0.21) to Γ. The least direct gap is 5.04 eV, at Γ. Here k is in the reciprocal axes of the conventional cell."]}, "run_times": {"this_calculation": ["The learned potential PET-MAD, first guess at the structure, which DFT may not use (64 atoms): 30 s on 4 vCPUs (AMD EPYC).", "VASP, PBE single point, 2 runs (64 atoms): 6.4 min (8 k-points, spin-polarised, light settings) and 7.6 min (24 k-points) on 32 vCPUs (AMD EPYC).", "The learned potential PET-OMat, finite-difference Hessian to precondition DFT's relaxation (64 atoms): 33 s on 4 vCPUs (AMD EPYC).", "VASP, PBE relaxation (64 atoms, 8 k-points, 6 steps): 18 min on 32 vCPUs (AMD EPYC).", "VASP, PBE single point with band energies (64 atoms, 12 k-points, bands at 72 k-points): 24 min on 32 vCPUs (AMD EPYC).", "Together these used 30 vCPU-hours."]}}